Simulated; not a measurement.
{"formula": "Rb2SiF6", "space_group": "Fm-3m", "property": "Seebeck coefficient against doping and temperature", "of": {"carriers": "holes"}, "method": {"name": "Boltzmann equation at a constant relaxation time, on HSE06's bands with spin–orbit coupling, as our own script fitted them to its levels and r²SCAN's", "program": "The DFT code and BoltzTraP2 26.3.1", "known_error": "In our only tests with gaps over 1 eV in r²SCAN, on three oxides and TiCoSb, whose gaps reach 2.2 eV, it fell short of all 14 measured coefficients, typically by a third."}, "notes": ["BoltzTraP2 interpolated the bands from 37 k-points that symmetry leaves distinct, and misses further points near the edges by about 1 meV.", "Each mass is that of one parabolic band with as many holes and the same conductivity or Seebeck coefficient.", "While one sign of carrier conducts, the coefficient depends on how the relaxation time changes with energy, and not on its length. The second set of values has scattering in proportion to the density of states, which in doped crystals missed measurements by more, nearly always falling short, and sometimes had the wrong sign.", "Doping only moves the Fermi level in the static crystal's bands, which is crude at 10²¹ per cm³. Phonon drag and polarons are left out, and whether the crystal can be so doped or so heated isn't calculated.", "The remaining notes are on the crystal's structure and ground state.", "The gap of a halide in r²SCAN is typically 25 to 35% too narrow, by our tests."], "caution": "Some of these results are doubtful; see the notes after them.", "values": {"net_doping_per_cm3": [1e+18, 1e+19, 1e+20, 1e+21], "seebeck_coefficient_microvolt_per_K": {"300 K": [870, 672, 473, 274], "600 K": [899, 701, 502, 302], "900 K": [907, 709, 510, 310]}, "seebeck_coefficient_with_scattering_by_density_of_states_microvolt_per_K": {"300 K": [834, 636, 438, 242], "600 K": [888, 690, 491, 292], "900 K": [903, 706, 507, 307]}, "conductivity_over_relaxation_time_1e18_per_ohm_m_s": {"300 K": [0.0012, 0.012, 0.12, 1.1], "600 K": [0.00065, 0.0065, 0.064, 0.63], "900 K": [0.00044, 0.0044, 0.044, 0.43]}, "fermi_level_below_the_valence_band_top_eV": {"300 K": [-0.21, -0.16, -0.1, -0.03], "600 K": [-0.48, -0.36, -0.24, -0.12], "900 K": [-0.75, -0.57, -0.39, -0.21]}, "conductivity_mass_in_electron_masses": {"300 K": [24, 24, 24, 25], "600 K": [44, 44, 44, 45], "900 K": [64, 64, 64, 66]}, "seebeck_mass_in_electron_masses": {"300 K": [18, 18, 18, 18], "600 K": [12, 12, 12, 11], "900 K": [8.2, 8.2, 8.2, 7.9]}, "highest_power_factor_over_relaxation_time_1e10_W_per_m_K2_s": {"300 K": 8.6, "600 K": 5.7, "900 K": 4.1}, "doping_at_that_power_factor_per_cm3": {"300 K": 1e+21, "600 K": 1e+21, "900 K": 1e+21}, "seebeck_coefficient_at_that_power_factor_microvolt_per_K": {"300 K": 274, "600 K": 302, "900 K": 310}, "gap_of_these_bands_eV": 9.56}, "structure": {"cell": {"a": 8.406}, "sites": [["Rb", "8c", 0.25, 0.25, 0.25], ["Si", "4a", 0, 0, 0], ["F", "24e", 0.202, 0, 0]], "relaxed_in": "r²SCAN", "starting_structure": "a calculated one from the Materials Project"}, "ground_state": {"method": "r²SCAN", "program": "dft", "energy_above_hull_meV_per_atom": 0, "magnetic_order": "none"}, "notes_on_the_results": {"notes": ["The holes are so heavy that they may hop rather than move in bands, which the calculation assumes.", "The bands are r²SCAN's, corrected by a fit to HSE06's own levels at 39 k-points. Near the edges the fit misses a point that is left out of it by about 1 meV, on average.", "The bands have a gap of 9.56 eV, against a gap of 8.27 eV in r²SCAN with spin–orbit coupling.", "Within 0.3 eV of their top, the valence bands have maxima at Γ (one valley, shared by 2 bands) and at Γ (one valley, 0.04 eV lower).", "The highest power factor is sought among the dopings of 10¹⁷ to 10²¹ per cm³ that give the coefficient the carriers' own sign, and leave the Fermi level within 0.5 eV of the gap. At 300, 600 and 900 K it is still rising at one of those limits."]}, "run_times": {"this_property": ["r²SCAN+SOC single point with band energies, 3 runs (9 atoms, 4×4×4 k-mesh): from 9 s (bands at 8 k-points) to 24 s (bands at 7 k-points) on 4 vCPUs, summing to 49 s.", "r²SCAN+SOC single point with band energies (9 atoms, 4×4×4 k-mesh, bands at 38 k-points): 8 s on 16 vCPUs (AMD EPYC).", "Gaussian-process model of a hybrid's correction to the bands, 3 runs: 1 to 2 s each on 4 vCPUs (Intel Xeon), summing to 5 s.", "HSE06+SOC single point with band energies, 2 runs (9 atoms, 4×4×4 k-mesh, light settings): 36 s (bands at 13 k-points) and 72 s (bands at 18 k-points) on 16 vCPUs (AMD EPYC).", "BoltzTraP2, band interpolation and Boltzmann transport (9 atoms, 10 bands, 37 irreducible k-points): 8 s on 4 vCPUs (Intel Xeon).", "BoltzTraP2, band interpolation and search for valleys (9 atoms, 10 bands, 37 irreducible k-points): 2 s on 4 vCPUs (Intel Xeon).", "Together these used 35 vCPU-minutes."]}}